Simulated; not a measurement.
{"formula": "La4CNCl2", "space_group": "P2/m", "property": "optical response and colour of a metal", "method": {"name": "r²SCAN", "program": "dft", "known_error": "In our tests on 21 metals, its reflectance near 633 nm missed the measured one by 4 percentage points in the median, but by 19 to 28 in copper, TiN and AuAl₂, and in an earlier test by 38 in VN."}, "notes": ["The spectrum is that of independent particles, without local fields or spin–orbit coupling. The free electrons' damping isn't calculated, but taken as 0.1 eV. The transitions between bands are smeared by 0.1 eV, and their lifetimes, which would smooth peaks and dips, are left out.", "A reflectance is a flat surface's at normal incidence, and the colour is that of its mirror reflection in daylight. They and ε are means over polarisations. The film is free-standing and has that mean ε, and the sunlight is AM1.5G. The sphere is far smaller than the wavelength, and a value for a range is a mean over photon energy. The dip is the lowest clear local minimum from 390 to 750 nm, and its place is only rough.", "r²SCAN misplaces the f levels of La, so the transitions from or to them are unreliable.", "The lowest plasmon is taken as the first energy at which ε₁ rises through zero with an ε₂ under 2, or under 5 if that zero is sharp. The strongest peak of energy loss can lie far higher. Over 8 eV ε₁ often grazes zero, so the plasmon can be many eV wide, and another zero could have counted. Its energy hasn't been tested against measurement."], "values": {"unscreened_plasma_energy_of_free_electrons_eV": 3.08, "least_unscreened_plasma_energy_over_polarisations_eV": 1.03, "polarisation_of_plasmon_and_onset": "in the direction in which the crystal conducts best", "lowest_plasmon_eV": 10.91, "interband_onset_eV": null, "reflectance_percent": {"450 nm": 18, "550 nm": 17, "633 nm": 33, "650 nm": 36}, "permittivity_at_633_nm": {"ε1": -0.67, "ε2": 4.5}, "dip_in_reflectance": {"wavelength_nm": 510, "reflectance_percent": 17}, "interband_ε2": {"0.5 eV": 25, "0.75 eV": 24, "1 eV": 14, "1.25 eV": 11, "1.5 eV": 11, "2 eV": 4.2, "3 eV": 3.3, "5 eV": 5.3}, "plasmonic_quality_−ε1/ε2_at_633_nm": 0.15, "colour_CIELAB": {"L*": 52, "a*": 16, "b*": 5, "C*": 17}, "sunlight_absorbed_by_an_opaque_piece_percent": 56, "daylight_through_a_10_nm_film_percent": 70, "width_of_hyperbolic_range_eV": 0.31, "absorption_of_a_small_sphere_in_water_um2_per_um3": {"400 to 700 nm": 20, "700 to 1350 nm": 14}, "mean_interband_ε2_from_800_to_2500_nm": 17}, "structure": {"cell": {"a": 6.573, "b": 3.809, "c": 7.612, "beta": 106.83}, "sites": [["La", "2m", 0.273, 0, 0.8101], ["La", "2n", 0.2352, 0.5, 0.1923], ["C", "1a", 0, 0, 0], ["N", "1e", 0.5, 0.5, 0], ["Cl", "1f", 0, 0.5, 0.5], ["Cl", "1g", 0.5, 0, 0.5]], "relaxed_in": "r²SCAN", "starting_structure": "a calculated one from the Alexandria database"}, "ground_state": {"method": "r²SCAN", "program": "dft", "energy_above_hull_meV_per_atom": 0, "magnetic_order": "none"}, "notes_on_the_results": {"notes": ["The free electrons' plasma energy is 3.08 eV (3.8 along a, 3.6 along b and 1.0 perpendicular to the ab plane). The plasmon is given for light polarised in the direction in which the crystal conducts best. That polarisation's ε₁ first rises through zero at 2.00 eV, but with an ε₂ of 3.1 that is too damped to count as a plasmon. With such a loss a zero counts only if its width is under a fifth of its energy, and this one's width is 0.84 eV. The lowest zero that is sharp, or has little loss, is the plasmon at 10.91 eV.", "Up to 8 eV, the mean ε₂ of the transitions between bands has local peaks of 26 at 0.6 eV and 7.2 at 4.2 eV. For light polarised in the direction in which the crystal conducts best, the ε₂ of the transitions between bands is already over 1 at 0.3 eV, the lowest energy that is looked at, so no onset is given. A clear window, in which it stays under 1 just above the plasmon, is looked for only where the plasmon lies under 5 eV.", "At 633 nm, by axis, ε is −0.86 + 3.3i along b, −0.86 + 7.0i at 3° from c and −0.29 + 3.4i nearly perpendicular to the bc plane. Depending on the polarisation, the reflectance runs from 27 to 39%, a contrast of 12 points.", "Between 0.5 and 5 eV, a small sphere of it in water absorbs with its most prominent peak at 1.75 eV, where its cross-section for each volume is 39 μm² per μm³ and ε is −2.6 + 3.4i for the polarisation that absorbs most. By 5 eV that cross-section has risen further, to 49. The sphere's plasmon needs ε₁ near −3.5 and a small ε₂.", "From 0.96 eV to 1.27 eV the crystal is hyperbolic: ε₁ is negative for one polarisation and positive for another, and in both larger in size than ε₂. The loss matters least at 1.19 eV, where ε is −14 + 10i along a and 21 + 15i perpendicular to the ab plane. Its lower end is set by the negative ε₁, and just beyond it ε is −23 + 23i along a. Its upper end is set by the positive ε₁, and just beyond it ε is 19 + 19i perpendicular to the ab plane."]}, "run_times": {"this_property": ["r²SCAN single point with independent-particle optics (8 atoms, 320 k-points, 134 bands, k·p interpolation between the k-points): 80 s on 4 vCPUs (AMD EPYC)."]}}